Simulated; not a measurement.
{"formula": "Tl3WBr8", "space_group": "Cmc2_1", "property": "electric field gradients and quadrupole couplings", "method": {"name": "r²SCAN+U+rVV10 (U = 3 eV on W)", "program": "dft", "known_error": "In our tests on 74 crystals, none a known magnet or with a U, 83 quadrupole couplings lay typically 10% from the measured ones, but small ones can be far off, and in four salts with nearly degenerate d orbitals Fe's Mössbauer splittings were mostly 1.6 to 3 times too large."}, "notes": ["The gradients are for atoms at rest. Vzz is the tensor's principal value of largest size. A coupling is the size of eQVzz/h, for the isotope's tabulated quadrupole moment Q (Stone, IAEA, INDC(NDS)-0833, 2021). A site's number counts its element's sites in the structure's order.", "Spin–orbit coupling is left out, which can move the gradients at and beside Tl and W. In our tests it moved some heavy elements' by next to nothing, and Bi's in Bi₂Se₃ by over half.", "We haven't compared a gradient at Tl1, Tl2 and W with measurement, so the known error doesn't cover it.", "The gradients are those of the magnetic state, whose order, uneven filling of the orbitals or slight distortion can give a site a gradient or an asymmetry that the structure's symmetry forbids. Where it makes a site's atoms differ, the largest is given. An NQR line leaves out the hyperfine field of that order, which would split it.", "The remaining notes are on the crystal's structure and ground state.", "The magnetic orders were compared without spin–orbit coupling, which is strong on W, and can change which is lowest.", "r²SCAN+U+rVV10 can choose the wrong magnetic order, or give one to a crystal that really has none.", "With a U, an order of the d orbitals can distort a crystal far more than it really does."], "caution": "Some of these results are doubtful; see the notes after them.", "structure": {"cell": {"a": 8.694, "b": 17.995, "c": 9.725}, "sites": [["Tl", "4a", 0, 0.1667, 0], ["Tl", "8b", 0.2409, 0.061, 0.4069], ["W", "4a", 0, 0.3417, 0.501], ["Br", "4a", 0, 0.0161, 0.1394], ["Br", "4a", 0, 0.2106, 0.408], ["Br", "4a", 0, 0.3265, 0.0015], ["Br", "4a", 0, 0.4713, 0.6088], ["Br", "8b", 0.2062, 0.304, 0.6684], ["Br", "8b", 0.2097, 0.3803, 0.3308]], "relaxed_in": "r²SCAN+U+rVV10 (U = 3 eV on W)", "starting_structure": "a calculated one from the Alexandria database"}, "values": {"sites": {"Tl1": {"Vzz_1e21_V_per_m2": 15.6, "asymmetry": 0.91}, "Tl2": {"Vzz_1e21_V_per_m2": -9.16, "asymmetry": 0.78}, "W": {"Vzz_1e21_V_per_m2": -27.4, "asymmetry": 0.1}, "Br1": {"Vzz_1e21_V_per_m2": 8.8, "asymmetry": 0.87, "Vzz_axis": "towards a neighbouring Tl", "isotope": "79Br", "quadrupole_coupling_size_MHz": 65.7, "highest_NQR_line_MHz": 36.7}, "Br2": {"Vzz_1e21_V_per_m2": 29.2, "asymmetry": 0.47, "Vzz_axis": "towards a neighbouring W", "isotope": "79Br", "quadrupole_coupling_size_MHz": 218, "highest_NQR_line_MHz": 113}, "Br3": {"Vzz_1e21_V_per_m2": 25.9, "asymmetry": 0.24, "Vzz_axis": "along b (towards a neighbouring Tl)", "isotope": "79Br", "quadrupole_coupling_size_MHz": 193, "highest_NQR_line_MHz": 97.7}, "Br4": {"Vzz_1e21_V_per_m2": 23.2, "asymmetry": 0.23, "Vzz_axis": "towards a neighbouring W", "isotope": "79Br", "quadrupole_coupling_size_MHz": 173, "highest_NQR_line_MHz": 87.4}, "Br5": {"Vzz_1e21_V_per_m2": 22.9, "asymmetry": 0.56, "Vzz_axis": "towards a neighbouring W", "isotope": "79Br", "quadrupole_coupling_size_MHz": 171, "highest_NQR_line_MHz": 89.7}, "Br6": {"Vzz_1e21_V_per_m2": 20.7, "asymmetry": 0.59, "Vzz_axis": "towards a neighbouring W", "isotope": "79Br", "quadrupole_coupling_size_MHz": 155, "highest_NQR_line_MHz": 81.7}}}, "ground_state": {"method": "r²SCAN+U+rVV10", "program": "dft", "energy_above_hull_meV_per_atom": 72, "magnetic_order": "ferromagnetic", "kind_of_order_is_decided_in_this_method": false}, "notes_on_the_results": {"notes": ["By Löwdin's projections, Br2's p orbital along the axis of Vzz holds 1.61 electrons, and the two across it 1.86 each on average; Br3's p orbital along the axis of Vzz holds 1.61 electrons, and the two across it 1.86 each on average; Br4's p orbital along the axis of Vzz holds 1.64 electrons, and the two across it 1.83 each on average. These counts move charge from anions to cations, so they compare only between sites with like neighbours, and to about 0.03 electron. In our tests such counts followed large changes of a gradient, but not always those of about 10%.", "Where the asymmetry is near 1, Vzz's sign and axis say little.", "The remaining notes are on the crystal's structure and ground state.", "The crystal's relaxation began in space group P6_3mc with 24 atoms in the primitive cell, and didn't keep that symmetry.", "The magnetic order is undecided, since the lowest states are too close to rank with confidence. The spins lie 7.4 Å or more apart and hardly couple, so they would be paramagnetic at all but the lowest temperatures.", "The electrons with a U may settle in several states, and this is the lowest that a search found in this cell.", "The gap in r²SCAN+U+rVV10 may be too narrow, but a U on Mo or W can also open a gap in a crystal that is really a metal."]}, "run_times": {"this_property": ["r²SCAN+U+rVV10 single point with electric field gradients (48 atoms, 36 k-points, spin-polarised): 3.3 min on 16 vCPUs (AMD EPYC).", "r²SCAN+U+rVV10 single point (48 atoms, 36 k-points, spin-polarised): 11 min on 16 vCPUs (Intel Xeon).", "Together these used 3.9 vCPU-hours."]}}